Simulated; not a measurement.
{"formula": "ZrIn2Al", "space_group": "P4/mmm", "property": "Bader charges", "method": {"name": "r²SCAN, with Bader's analysis of the density", "program": "our DFT code", "known_error": "In our tests on over 100 crystals, our DFT code's and VASP's mean charges of an element differed by 0.01 e in the median, and by about 0.3 e at most, in perchlorates, where our DFT code's match a calculation with all the electrons."}, "notes": ["A Bader charge is not an oxidation state: in a salt it's usually smaller, and in an alloy it also counts how the atoms share the space.", "Our own script averages the atoms' charges, and gives any maximum of the density on a bond between two like atoms of a non-metal or metalloid to those atoms.", "Electrons between the atoms, as in an electride, count as an atom's unless the density has a maximum there."], "values": {"mean_charges_e": {"Zr": 1.07, "In": -0.47, "Al": -0.12}, "mean_basin_volumes_Å3": {"Zr": 17.3, "In": 23.1, "Al": 18.8}}, "structure": {"cell": {"a": 4.253, "c": 4.547}, "sites": [["Zr", "1a", 0, 0, 0], ["In", "2e", 0, 0.5, 0.5], ["Al", "1c", 0.5, 0.5, 0]], "relaxed_in": "r²SCAN", "starting_structure": "a calculated one from the Alexandria database"}, "ground_state": {"method": "r²SCAN", "program": "our DFT code", "energy_above_hull_meV_per_atom": 112, "magnetic_order": "none"}, "run_times": {"this_property": ["Our DFT code, r²SCAN single point with Bader charges (4 atoms, 2,420 k-points): 9 s on 4 vCPUs (AMD EPYC)."]}}